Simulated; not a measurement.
{"formula": "CaNiCoF6", "space_group": "P4_2nm", "property": "magnetic ground state among collinear orders", "method": {"name": "r²SCAN+U (U = 2.4 eV on Ni and 2.3 eV on Co)", "program": "dft", "known_error": "On oxides and halides with a U in our tests, it told rightly whether a magnet has a net moment or is an antiferromagnet in 158 of 184, missed measured ordered moments by 0.3 μB on average, and gave an order to 10 of 11 that really have none. Its competing phases and elements may have used one too. Put on one zero, their energies agreed within 0.13 meV per atom in nine of ten, but about one magnetic run in fifty ended in another state."}, "notes": ["The moments are spins alone, and a site's is that within a sphere whose radius is about 0.4 of its atom's shortest bond.", "In our tests on five chlorides and bromides, the gap in r²SCAN with a U was up to 1.5 eV too narrow. We have tested no fluoride, whose gap may be several eV too narrow."], "caution": "Some of these results are doubtful; see the notes after them.", "values": {"magnetic_order": "ferrimagnetic", "kind_of_order_is_decided_in_this_method": true, "net_moment_μB_per_formula_unit": 1.0, "magnetisation_T": 0.1, "site_moments_μB": {"Ni": -1.75, "Co": 2.65}, "list_of_orders": [{"order": "the ground state's order (spins opposed in all of the Co–Ni pairs at 3.26 Å, all at 3.79 Å and none of the Ni–Ni pairs at 4.86 Å)", "energy_meV_per_magnetic_atom": -17.5}, {"order": "spins opposed in none of the Co–Ni pairs at 3.26 Å, all at 3.79 Å and none of the Ni–Ni pairs at 4.86 Å", "energy_meV_per_magnetic_atom": -15.7}, {"order": "spins opposed in all of the Co–Ni pairs at 3.26 Å, half at 3.79 Å and all of the Ni–Ni pairs at 4.86 Å", "energy_meV_per_magnetic_atom": -11.0}, {"order": "parallel spins", "energy_meV_per_magnetic_atom": 0}]}, "structure": {"cell": {"a": 4.86, "c": 9.736}, "sites": [["Ca", "2a", 0, 0, 0], ["Ni", "2a", 0, 0, 0.3329], ["Co", "2a", 0, 0, 0.6681], ["F", "4c", 0.1794, 0.1794, 0.4978], ["F", "4c", 0.2036, 0.2036, 0.1806], ["F", "4c", 0.2072, 0.2072, 0.8228]], "relaxed_in": "r²SCAN+U (U = 2.4 eV on Ni and 2.3 eV on Co)", "starting_structure": "a calculated one from the Alexandria database"}, "ground_state": {"method": "r²SCAN+U", "program": "dft", "energy_above_hull_meV_per_atom": 45}, "notes_on_the_results": {"notes": ["By their coarse meshes of k-points, the list's energies can be several meV off.", "Spins are opposed in all of the Co–Ni pairs at 3.26 Å and in all at 3.79 Å.", "This is the lowest state found from 16 collinear starts. The list's distances and energies, per Ni or Co atom, are from rougher runs with fewer k-points, on the structure relaxed from parallel spins. With the full k-points, and relaxed only where that promised a gain, this state lies 17.5 meV per Ni or Co atom below parallel spins. Relaxing this order promised next to no gain, so its structure is the one to which the parallel start relaxed. The list leaves out further states, from −9.9 up.", "The electrons with a U may settle in several states, and this is the lowest that a search found in this cell."]}}